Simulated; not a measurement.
{"film": "hydrogenated amorphous silicon nitride (SiN:H) with 20% H", "gas": "Kr", "method": "Plane-wave PAW DFT in VASP 6.6.1, at Γ, in fixed periodic cells with one neutral molecule or atom of the gas. The learned potential PET-MAD-S 1.6, with D3, proposed the sites and paths, and chose the optimiser's steps. Any structure here was then relaxed on r²SCAN+rVV10's own forces, with a cutoff of 400 eV and VASP's standard PAW datasets for most non-metals. Those settings also gave the vibrations, and leave multiple bonds such as N₂'s about 1% too long. Energies are single points at those structures, with more accurate datasets and a cutoff of 600 eV, in r²SCAN+rVV10, rev-vdW-DF2, PBE0-D3(BJ) and r²SCAN. The last lacks long-range dispersion, and any of them may prefer another site or path than the first's. Spin is assumed to be absent. Energies have no zero-point or thermal term, unless they say so.", "cells": "The film is modelled by 5 periodic cells, with no surface, which were chosen from 12 for a low energy and a wide gap. Each was built from chosen groups, with no dangling bond, by Wooten, Winer and Weaire's bond switching on our own rough springs, at a chosen 2.5 g/cm³, so its chemistry is assumed, and a deposited film has more defects. The learned potential PET-MAD-S 1.6 then relaxed each, with or without a brief anneal, and kept whichever of 40 or more local disturbances lowered it, and r²SCAN+rVV10 relaxed it to zero stress. Relaxing them left one twofold N, in the fourth. This case tried 5 of them, with their atoms relaxed again in VASP.", "check_against_measurements": "This case has no verdict of its own. r²SCAN+rVV10's medians, with zero-point energy, were compared with measurements by marks that were set beforehand. Plain, melt-quenched amorphous SiO₂ passes, against silica glass. For He, Ne, H₂, O₂, Ar and N₂ the barriers to diffusion are off by 0.11 eV (14%) on average, and the permeabilities, at 200 to 1,000 °C, by a factor of 5. With Kr too, the permeabilities' activation energies are off by 0.16 eV (19%). Ar's barriers are too high, and O₂'s and N₂'s too low. SiO₂ of ordinary density that was built by bond switching is too open: its permeabilities are about 30 times too high, and their activation energies just miss their mark of 25%. A looser set of four barriers to diffusion, whose real films may differ from these cells, is off by 44%, and misses its mark of 35%. He's in amorphous ZrSiO₄ is within 1%, and water's is too low by under 10% in SiO₂ and by about a quarter in porous SiCOH, but H₂'s in hydrogenated carbon is six times too high. Against membranes that probably have pores or defects, with no mark, the activation energies of He and H₂ in SiC:H are six to eight times too high, and in the most methylated SiCOH, He's is about 20% too high and CO₂'s a third of the measured one. So a deposited film may pass a gas far more easily than these cells do.", "known_errors": "These are of the barrier to permeation in r²SCAN+rVV10, with percentages of the values' mean size. A case's cells scatter by 0.42 eV (37%) on average, as a standard deviation, so a median of five is itself rough. In cells of 22 films, nearly all of light elements, eight k-points or single points in a second code (our DFT code) each moved it by under 0.01 eV (under 1%) on average. Relaxing at the final settings moved it by 0.02 eV (1%), mostly through one cell that fell by a fifth. In the learned potential, eight copies of the cell with one molecule lowered it by 0.04 eV (3%) on average, and by up to 0.12 eV, in the 20 that converged. A harder search from another seed gave the same value, to 0.03 eV, in 24 of 28 cells, a lower one in two, a higher one in one, and no path in one. ", "film_alone": {"atoms_in_a_cell": {"Si": 44, "N": 62, "H": 26}, "density_g_per_cm3": 2.52, "median_gap_at_Γ_eV": {"r²SCAN+rVV10": 4.0, "rev-vdW-DF2": 3.49, "PBE0-D3(BJ)": 5.73, "r²SCAN": 4.16}}, "definitions": "A cell's path is the lowest that was found on which the gas can go on without end, in any one direction, through the periodic film. A window is a narrow place between two voids, and a top is a maximum of the energy along a path. The barrier to permeation is the highest top's energy minus the free gas's, and is negative where the whole path lies below that. The barrier to diffusion is that top's energy minus the cell's lowest site's, for a gas that has come to equilibrium among the sites. The gas has to stay whole, with no new covalent bond, though it may bind to a metal's ion, and H₂O, NH₃, HF and H₂ to any cation. Nothing here includes pinholes, cracks, grain boundaries, pores wider than a cell or transport after a reaction, any of which can carry far more in a real film. The potential searched the windows, dropping any hop in which the gas reacts, and it alone shows that a path joins up. DFT converged those of its tops that could be the highest, and their rivals, and then relaxed to both sides of the highest. A ring is a loop of the film's bonds at that top. The gas is followed in straight lines from the top to the minima on both sides, and may cross the smallest ring well before or after the top, which counts only if that ring is still whole. A larger ring is also named if one was found around the gas at the top. A top's lowest vibration is taken for the one along the path, and is left out. The gas's vibrations are harmonic, with the film held. One whose force constant is negative or under 0.05 eV/Å² is listed as soft, and is raised to that wherever it's used. The film's strain energy is that of its atoms as they stand, with the gas taken away, minus the relaxed film's. Two of the film's atoms count as bonded up to 0.33 Å beyond their covalent radii's sum, but not a metal to a metal, Si or Ge, nor two cations that only share an edge. A bond is listed as broken or made only if their distance also changes by more than 0.5 Å.", "cells_with_a_value": 5, "median_barrier_to_permeation_eV": {"r²SCAN+rVV10": 4.23, "rev-vdW-DF2": 4.06, "PBE0-D3(BJ)": 3.95, "r²SCAN": 4.59}, "methods_with_dispersion_agree_on_that": {"on_the_sign": true, "spread_eV": 0.28, "as_a_percent_of_r²SCAN+rVV10's": 7}, "median_barrier_to_diffusion_eV": {"r²SCAN+rVV10": 3.5, "rev-vdW-DF2": 3.23, "PBE0-D3(BJ)": 3.35, "r²SCAN": 3.53}, "r²SCAN+rVV10's_medians_with_the_gas's_zero-point_energy_eV": {"permeation": 4.25, "diffusion": 3.5}, "rough_permeability": {"about": "By transition-state theory at each cell's highest top alone: (kT/h) × (q_top/q_gas) × exp(−E/kT) × L²/(3V) ÷ RT. E is the barrier to permeation with no zero-point energy, L the path's repeat and V the cell's volume. q_top is the partition function of the gas's vibrations there, less the lowest, and q_gas the free ideal gas's in a unit volume, both from the bottoms of their wells. Every method takes r²SCAN+rVV10's vibrations. For a dilute gas, the flux through a film is this times the difference in pressure, divided by the thickness. It leaves out other paths and tops, tunnelling, the film's own motion and any change in the film on heating. It's therefore uncertain by a power of ten at best, and by many where the barrier is high, the film is cold or the cells differ.", "median_log10_of_mol_per_m_s_Pa": {"25 °C": {"r²SCAN+rVV10": -86.4, "rev-vdW-DF2": -83.6, "PBE0-D3(BJ)": -81.7, "r²SCAN": -92.6}, "200 °C": {"r²SCAN+rVV10": -59.9, "rev-vdW-DF2": -58.1, "PBE0-D3(BJ)": -56.9, "r²SCAN": -63.8}, "400 °C": {"r²SCAN+rVV10": -46.4, "rev-vdW-DF2": -45.2, "PBE0-D3(BJ)": -44.4, "r²SCAN": -49.2}}, "r²SCAN+rVV10's_in_each_cell": {"25 °C": [-76.7, -93.2, -86.4, -102.1, -51.7], "200 °C": [-53.8, -64.0, -59.9, -69.7, -38.0], "400 °C": [-42.1, -49.2, -46.4, -53.3, -31.0]}}, "by_cell": {"cell 1": {"search": "The potential tried 71 windows and relaxed 9 hops among 21 sites, in 8,764 force calls. The path repeats after 11.0 Å. DFT was run at 1 of its 6 tops, and at 1 of rival paths.", "highest_top": {"energy_above_the_free_gas_eV": {"r²SCAN+rVV10": 3.65, "rev-vdW-DF2": 3.67, "PBE0-D3(BJ)": 3.34, "r²SCAN": 3.97}, "r²SCAN+rVV10": {"it_is": "a converged saddle", "zero-point_energy_above_the_free_gas's_eV": 0.02, "gas's_wavenumbers_per_cm": [160, 240], "nearest_contacts_Å": "Kr···H 2.33, Kr···H 2.38, Kr···H 2.46, Kr···H 2.48, Kr···H 2.53, Kr···N 2.54", "gas's_Bader_charge": -0.02, "from_its_centre_to_the_untouched_film's_nearest_atom_Å": 1.32, "film's_largest_move_Å": "H 1.16", "film's_strain_energy_eV": 1.28, "film's_bonds_changed": "none", "film's_atoms_within_4_Å_of_that_centre": "H 1.23 0.80 -1.81; H -1.09 0.98 1.88; H -1.49 1.06 -1.64; H -0.87 -1.26 1.96; H 1.84 0.66 1.61; N 1.73 -0.07 -1.86; N -2.72 -0.64 0.17; N 1.29 0.57 2.47; Si 0.24 -0.75 2.79; Si -2.60 0.14 -1.40; Si -2.46 0.57 1.56; Si 2.79 -0.75 -0.73; N 2.22 -2.15 0.12; N 3.36 0.48 0.30; H -2.02 2.90 -1.07; Si 1.56 -0.99 -3.25; N 1.33 -2.10 2.92; N -2.58 -0.99 -2.68; N -3.16 2.02 0.92; H -0.37 3.76 1.17; H 2.70 2.82 -0.63"}}, "barrier_to_diffusion_eV": {"r²SCAN+rVV10": 3.19, "rev-vdW-DF2": 3.14, "PBE0-D3(BJ)": 2.97, "r²SCAN": 3.18}, "the_step_across_that_top_in_r²SCAN+rVV10": {"gas's_move_Å": 4.6, "film's_largest_move_Å": 0.5, "smallest_ring_found_that_the_gas_passes_through": "Si₈N₈", "top_above_the_minima_on_its_two_sides,_at_the_relaxations'_settings_eV": [2.04, 3.21]}}, "cell 2": {"search": "The potential tried 71 windows and relaxed 17 hops among 24 sites, in 11,219 force calls. The path repeats after 15.5 Å. DFT was run at 2 of its 6 tops, and at 1 of rival paths.", "highest_top": {"energy_above_the_free_gas_eV": {"r²SCAN+rVV10": 4.64, "rev-vdW-DF2": 4.58, "PBE0-D3(BJ)": 4.39, "r²SCAN": 4.99}, "r²SCAN+rVV10": {"it_is": "a converged saddle", "zero-point_energy_above_the_free_gas's_eV": 0.03, "gas's_wavenumbers_per_cm": [160, 250], "nearest_contacts_Å": "Kr···H 2.19, Kr···H 2.24, Kr···N 2.57, Kr···H 2.59, Kr···N 2.61, Kr···H 2.73", "gas's_Bader_charge": -0.01, "from_its_centre_to_the_untouched_film's_nearest_atom_Å": 1.42, "film's_largest_move_Å": "H 2.29", "film's_strain_energy_eV": 2.35, "part_of_that_which_stays_once_the_film_is_relaxed_without_the_gas_eV": 0.22, "film's_bonds_changed": {"made": {"Si–N": 1}}, "film's_atoms_within_4_Å_of_that_centre": "H 1.85 1.18 0.09; H -0.24 -2.00 -0.97; N 1.56 1.90 0.72; H -2.43 -0.19 -0.89; N -1.06 -2.33 -0.47; H 0.42 0.60 -2.63; N 1.15 -2.26 1.20; N -2.21 0.37 -1.70; N -0.33 2.69 -1.18; Si 0.29 3.00 0.36; Si -1.94 1.99 -1.25; Si -0.49 -2.86 1.10; N -1.07 0.38 2.93; N -2.54 1.82 0.48; Si -1.78 1.75 2.05; N 2.91 0.01 2.11; N 0.35 1.34 -3.32; Si 2.34 1.66 2.22; N -0.63 3.07 1.86; Si 2.22 -1.59 2.44; Si 2.08 -3.04 -0.06; Si -0.62 -1.21 3.52; N -1.38 -2.47 2.55; N 3.15 -2.03 -0.95; H 1.18 -3.52 -1.13; H -0.81 0.91 3.78"}}, "barrier_to_diffusion_eV": {"r²SCAN+rVV10": 4.19, "rev-vdW-DF2": 4.04, "PBE0-D3(BJ)": 4.01, "r²SCAN": 4.2}, "the_step_across_that_top_in_r²SCAN+rVV10": {"gas's_move_Å": 3.9, "film's_largest_move_Å": 2.9, "smallest_ring_found_that_the_gas_passes_through": "Si₇N₇", "top_above_the_minima_on_its_two_sides,_at_the_relaxations'_settings_eV": [3.91, 0.3]}}, "cell 3": {"search": "The potential tried 71 windows and relaxed 13 hops among 28 sites, in 11,165 force calls. The path repeats after 11.1 Å. DFT was run at 1 of its 5 tops, and at 3 of rival paths.", "highest_top": {"energy_above_the_free_gas_eV": {"r²SCAN+rVV10": 4.23, "rev-vdW-DF2": 4.06, "PBE0-D3(BJ)": 3.95, "r²SCAN": 4.59}, "r²SCAN+rVV10": {"it_is": "a converged saddle", "zero-point_energy_above_the_free_gas's_eV": 0.03, "gas's_wavenumbers_per_cm": [170, 240], "nearest_contacts_Å": "Kr···H 2.42, Kr···H 2.48, Kr···Si 2.59, Kr···N 2.63, Kr···N 2.69, Kr···N 2.74", "gas's_Bader_charge": -0.02, "from_its_centre_to_the_untouched_film's_nearest_atom_Å": 1.71, "film's_largest_move_Å": "H 1.31", "film's_strain_energy_eV": 1.79, "film's_bonds_changed": {"made": {"Si–N": 1}}, "film's_atoms_within_4_Å_of_that_centre": "H -1.79 1.17 1.13; H -1.32 -0.88 1.91; Si 2.42 0.92 -0.16; N -2.11 1.55 0.25; N 2.26 0.09 1.44; N 2.13 0.14 -1.72; N -2.58 -0.89 -0.46; H 2.24 -0.94 1.41; Si 1.12 -1.29 -2.28; N -0.31 -2.24 -1.73; H -0.04 -2.82 -0.92; N 0.49 1.95 2.24; Si -2.65 -1.05 1.28; Si -2.97 0.71 -0.97; N 1.89 2.62 -0.05; Si -2.07 -1.90 -1.78; Si 1.59 0.82 2.94; Si 0.75 3.28 1.13; N -2.27 1.42 -2.42; N 0.30 -0.39 -3.61; H -1.63 0.69 3.24; Si -1.28 0.42 -3.47; H -0.65 -2.27 2.88; H -0.14 2.30 2.98; Si -2.21 3.20 0.27"}}, "barrier_to_diffusion_eV": {"r²SCAN+rVV10": 3.5, "rev-vdW-DF2": 3.23, "PBE0-D3(BJ)": 3.35, "r²SCAN": 3.53}, "the_step_across_that_top_in_r²SCAN+rVV10": {"gas's_move_Å": 5.9, "film's_largest_move_Å": 1.1, "smallest_ring_found_that_the_gas_passes_through": "Si₆N₆", "larger_ring_found_around_the_gas_at_the_top": "Si₇N₇", "top_above_the_minima_on_its_two_sides,_at_the_relaxations'_settings_eV": [2.63, 1.92]}}, "cell 4": {"search": "The potential tried 72 windows and relaxed 14 hops among 21 sites, in 11,450 force calls. The path repeats after 15.7 Å. DFT was run at 1 of its 6 tops, and at 0 of rival paths.", "highest_top": {"energy_above_the_free_gas_eV": {"r²SCAN+rVV10": 5.17, "rev-vdW-DF2": 5.1, "PBE0-D3(BJ)": 4.87, "r²SCAN": 5.5}, "r²SCAN+rVV10": {"it_is": "a converged saddle", "zero-point_energy_above_the_free_gas's_eV": 0.03, "gas's_wavenumbers_per_cm": [200, 240], "nearest_contacts_Å": "Kr···H 2.26, Kr···Si 2.41, Kr···N 2.62, Kr···N 2.72, Kr···N 2.77, Kr···H 2.79", "gas's_Bader_charge": -0.02, "from_its_centre_to_the_untouched_film's_nearest_atom_Å": 0.92, "film's_largest_move_Å": "H 1.50", "film's_strain_energy_eV": 2.46, "film's_bonds_changed": "none", "film's_atoms_within_4_Å_of_that_centre": "H 1.64 -0.77 1.36; Si 2.14 -1.10 -0.03; N -2.59 0.36 0.00; N -0.90 -0.11 -2.57; N -0.65 1.60 2.17; H 1.35 2.11 -1.22; Si -2.11 0.64 1.77; N 2.06 -0.80 -1.82; Si 0.83 0.27 -2.73; Si -2.22 0.69 -1.74; N 0.97 1.93 -2.14; N -1.76 -0.90 2.44; H -1.20 3.09 -0.48; N 1.92 -2.75 0.26; Si 0.79 1.09 3.20; N -1.83 2.40 -1.84; H -1.26 -0.68 -3.33; N -0.53 3.64 0.08; N 3.63 -0.42 0.44; N 2.47 1.06 2.53; Si -0.49 -1.70 3.32; Si -0.71 3.32 1.73; N 0.28 -2.97 2.38; Si -0.32 3.02 -2.59"}}, "barrier_to_diffusion_eV": {"r²SCAN+rVV10": 5.56, "rev-vdW-DF2": 5.49, "PBE0-D3(BJ)": 5.29, "r²SCAN": 5.62}, "the_step_across_that_top_in_r²SCAN+rVV10": {"gas's_move_Å": 5.6, "film's_largest_move_Å": 1.4, "smallest_ring_found_that_the_gas_passes_through": "Si₆N₆", "top_above_the_minima_on_its_two_sides,_at_the_relaxations'_settings_eV": [2.19, 4.23]}}, "cell 5": {"search": "The potential tried 71 windows and relaxed 9 hops among 21 sites, in 10,330 force calls. The path repeats after 11.3 Å. DFT was run at 1 of its 3 tops, and at 0 of rival paths.", "highest_top": {"energy_above_the_free_gas_eV": {"r²SCAN+rVV10": 2.18, "rev-vdW-DF2": 2.34, "PBE0-D3(BJ)": 1.95, "r²SCAN": 2.47}, "r²SCAN+rVV10": {"it_is": "a converged saddle", "zero-point_energy_above_the_free_gas's_eV": 0.02, "gas's_wavenumbers_per_cm": [140, 190], "nearest_contacts_Å": "Kr···H 2.30, Kr···H 2.36, Kr···H 2.42, Kr···H 2.56, Kr···H 2.66, Kr···N 2.75", "gas's_Bader_charge": 0.0, "from_its_centre_to_the_untouched_film's_nearest_atom_Å": 1.71, "film's_largest_move_Å": "H 0.90", "film's_strain_energy_eV": 0.92, "film's_bonds_changed": "none", "film's_atoms_within_4_Å_of_that_centre": "H -1.98 1.07 0.50; H 1.85 -1.46 -0.02; H 1.43 1.67 1.00; H -1.26 -1.79 -1.33; H 0.42 2.58 -0.48; N -0.39 -2.03 -1.81; N 2.17 -1.47 0.94; N -0.18 2.92 0.28; Si -1.74 2.38 -0.08; N 2.21 1.38 1.60; H 1.43 1.59 -2.38; Si 3.07 -0.06 1.24; N -1.96 2.19 -1.82; H 2.64 2.10 -0.79; Si -0.22 -1.23 -3.39; Si 0.24 -3.53 -1.14; H -2.79 -2.28 0.99; N 0.94 2.40 -2.78; N -0.95 0.41 -3.75; Si -0.70 2.15 -3.22; H 1.23 -1.04 -3.61; Si 2.01 -3.08 1.50"}}, "barrier_to_diffusion_eV": {"r²SCAN+rVV10": 2.57, "rev-vdW-DF2": 2.73, "PBE0-D3(BJ)": 2.36, "r²SCAN": 2.59}, "the_step_across_that_top_in_r²SCAN+rVV10": {"gas's_move_Å": 5.2, "film's_largest_move_Å": 1.1, "smallest_ring_found_that_the_gas_passes_through": "Si₉N₉", "top_above_the_minima_on_its_two_sides,_at_the_relaxations'_settings_eV": [2.59, 0.72]}}}, "run_times": ["r²SCAN+rVV10 relaxation and vibrations of the free gas, in VASP (1 atoms): 47 s on 16 vCPUs (AMD EPYC).", "single points in r²SCAN+rVV10, then rev-vdW-DF2, then r²SCAN, then PBE0-D3(BJ), in VASP, 16 runs (1 to 133 atoms): 177 to 2,034 s each on 16 vCPUs (AMD EPYC, Intel Xeon).", "r²SCAN+rVV10 relaxation of the film alone, in VASP, 10 runs (132 atoms): 137 to 853 s each on 16 vCPUs (AMD EPYC, Intel Xeon).", "the search for sites and paths with the learned potential PET-MAD-S 1.6, 5 runs (133 atoms): 1,437 to 3,392 s each on 16 vCPUs (AMD EPYC, Intel Xeon).", "r²SCAN+rVV10 relaxation of the gas at a site, in VASP, 10 runs (133 atoms): 135 to 478 s each on 16 vCPUs (AMD EPYC, Intel Xeon).", "r²SCAN+rVV10 search for the saddle at a top, in VASP, 11 runs (133 atoms): 365 to 1,105 s each on 16 vCPUs (AMD EPYC, Intel Xeon).", "r²SCAN+rVV10 relaxations from both sides of the highest top, in VASP, 5 runs (133 atoms): 1,154 to 3,126 s each on 16 vCPUs (AMD EPYC, Intel Xeon).", "single points in r²SCAN+rVV10, in VASP, 10 runs (132 atoms): 206 to 490 s each on 16 vCPUs (AMD EPYC, Intel Xeon).", "r²SCAN+rVV10 vibrations of the gas in the held film, in VASP, 10 runs (133 atoms): 334 to 881 s each on 16 vCPUs (AMD EPYC, Intel Xeon)."]}